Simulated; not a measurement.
{"defect": "interstitial O", "place": "5.2 Å into the amorphous SiO₂ from interface 2, monoclinic HfO₂(001) over amorphous SiO₂", "stack": "monoclinic HfO₂(001) on amorphous SiO₂", "series": ["interstitial O in a stack of monoclinic HfO₂(001) on amorphous SiO₂, by its depth at interface 2, monoclinic HfO₂(001) over amorphous SiO₂"], "model": "The clean cell has 267 atoms and is 11.5 × 11.6 Å in the plane. It repeats 13 Å of monoclinic HfO₂ and 14 Å of amorphous SiO₂, with no vacuum. The periodic stack has 13 Å of monoclinic HfO₂(001), at its own lattice, and 14 Å of amorphous SiO₂, with two abrupt interfaces and no hydrogen. The glass was melted and quenched between the crystal's faces, with springs to keep the crystal whole, on the learned potential NEP89, and then annealed on the learned potential PET-MAD, while a restraint kept the layers from polarising along the normal. This one was chosen from 8 that r²SCAN relaxed, by their energies, gaps, built-in fields and odd coordinations. r²SCAN aged it by keeping whichever of 377 local disturbances lowered it, and relaxed its atoms and its period. It is one model of many possible local structures.", "method": "Plane-wave PAW DFT in our DFT code, with waves that fade out about a cutoff of 510 eV and end at 561, the one k-point (¼, ¼, ¼) and 0.01 eV of Gaussian smearing. The meta-GGA r²SCAN and the screened hybrid HSE06 each relaxed all the atoms, at a fixed lattice. The learned potential PET-MAD, which knows no charge, relaxed 72 starts near this site and proposed 24 forms. Rough neutral single points, and then the relaxed states' orbitals, suggested which charges could be stable with the Fermi level between about -0.6 and 6.9 eV on HSE06's scale below. No charge past ±4 was tried, nor past ±2 in a cell that differs from the clean one only by an O atom or an added H. r²SCAN relaxed the likeliest forms, and some that were built by rule, with the charge +2, +1, 0, −1 or −2. In each charge that it held, it also relaxed any new form among the lowest two that another learned potential found from those forms and 32 or more distortions. That search had two rounds, whose starts and forms are counted together, repeats included. The second had more and other distortions, and handed up to twice as many forms to r²SCAN. HSE06 relaxed the lowest of them and further starts, with the charge +2, +1, 0, −1 or −2. Each charge's lowest state was then solved again, in every functional, with a free spin and a search for lower electronic states. A charge counts only if it stays at the defect. Its periodic images are removed by this study's own solution of Komsa and Pasquarello's model, with a Gaussian charge and a fitted dipole between layers of calculated permittivity, lined up at the far atoms. As a check, HSE06 relaxed each state again in a cell of twice the area, without that search. A layer's band edges are calculated apart, in the same functional on a k-mesh, and lined up by the potential at its inner atoms. They are the bulk material's, and lack a thin layer's confinement, though a monolayer's are those of the lone sheet. A crystal's have r²SCAN's shift from spin–orbit coupling, which nothing else has, and a glass's lie in the tails of its bands. No energy has vibrations or temperature.", "known_errors": "Against 10 measured levels of dangling bonds at Si and SiC under SiO₂, HSE06 was 0.58 eV off on average (28% of the gap). That failed our check, as it did no better between like cases than predicting no change. On Si its +1/0 levels were on average 0.31 eV too low (28%), and its 0/−1 levels 0.13 eV too high (12%). On SiC those of a C adatom over a second-layer C, which may not be the measured centre, were 2.01 eV too high (62%). Against 46 measured levels of main-group defects in bulk crystals, placed in the middle of such stacks' channels, HSE06 gave a value for 43, and was 0.13 eV off on average (7% of the gap). That missed our marks, but beat predicting no change between like cases. Against 24 measured levels of transition metals placed likewise, HSE06 was 0.18 eV off on average (13% of the gap). That passed our check. Against 9 measured levels in insulators, which are less surely assigned, HSE06 gave a value for 7, and was 0.54 eV off on average (8% of the insulator's calculated gap), mostly too low. That missed our marks, but beat predicting no change between like cases. Against 36 measured valence offsets at insulators, HSE06 was 0.73 eV off on average (36% of their size), mostly too low. That missed our marks, but beat predicting no change between like cases. HSE06's isotropic hyperfine couplings were a median of 22% from 9 measured ones. That missed our marks, but beat predicting no change between like cases. This stack's HSE06 barrier for holes from monoclinic HfO₂ into amorphous SiO₂, as a mean over its interfaces, is 0.44 eV (43%) under the median of 2 laboratories' measurements. A 4×4 k-mesh moved r²SCAN's formation energies of seven defects by up to 0.03 eV (about 1%) in a stack on Si that is 12 Å wide, and a Si vacancy's by 0.18 eV (about 5%) in one of 11 Å. The search for forms had one round unless the method says two, and it can miss a lower one, above all in a glass. After one round, a harder search put some charge over 0.1 eV lower in r²SCAN in 18 of 70 random defects, by 0.55 eV on average (19% of those formation energies) and up to 1.3. After two, a third round did so in 8 of 50 others, by 0.47 eV on average (23% of those formation energies) and up to 1.0. A state with fewer than two unpaired electrons had our DFT code's light search for lower electronic states, and its standard one lowered none of 180 such states. In 139 defects, VASP's r²SCAN levels on the same structures differed by 0.02 eV on average (0.8% of the first layer's HSE06 gap).", "notes": ["In charge +1 the atoms ended in different forms in HSE06 and r²SCAN, so part of their difference is one of structure.", "In HSE06's charge −2 the added atom has pushed one of the stack's own over 2 Å away. The place given is the added atom's, and the trap may lie several Å from it.", "A cell of twice the area moves HSE06's energy of charge −2 by +0.31 eV, so the values aren't converged to better than that.", "The defect may have further levels in its own layer's wider gap, since a charge whose orbital lies in the bands of monoclinic HfO₂ can't be kept on it here.", "At a level outside the gap of monoclinic HfO₂, one of the two charges would in time give its carrier to those bands. It stays at the defect here, since this thin cell's gap is wider or its own atoms hold it."], "conventions": "Edges, levels and orbitals count from each functional's own valence edge of monoclinic HfO₂, where that layer comes nearest to the defect. A formation energy has the Fermi level there, and exchanges atoms with O₂ molecules. Atoms keep their numbers in the clean stack. The near atoms' places count from the defect's centre, with z across the layers. Each is at its periodic image nearest that, so a bond may cross the cell's edge. An IAO charge is an atom's charge in our DFT code's intrinsic atomic orbitals. A distortion includes any shift of whole layers against each other, which so small a cell can exaggerate.", "band_edges_eV": {"HSE06": {"monoclinic HfO₂": {"valence": 0.0, "conduction": 5.68}, "amorphous SiO₂": {"valence": -0.6, "conduction": 6.87}}, "HISS": {"monoclinic HfO₂": {"valence": 0.0, "conduction": 6.51}, "amorphous SiO₂": {"valence": -0.67, "conduction": 7.88}}, "TASK": {"monoclinic HfO₂": {"valence": 0.0, "conduction": 5.51}, "amorphous SiO₂": {"valence": -0.53, "conduction": 7.96}}, "r²SCAN": {"monoclinic HfO₂": {"valence": 0.0, "conduction": 4.58}, "amorphous SiO₂": {"valence": -0.5, "conduction": 5.86}}, "G₀W₀ from HSE06, in the bulk crystal, on HSE06's scale, with no like correction to the defect's levels": {"known_error": "G₀W₀'s edges aren't shown to be better than the hybrids'. It has no vertex terms or vibrations, its gap of Si is 1.41 eV, or 26% over the 1.12 measured at room temperature, and a start from r²SCAN made seven crystals' gaps 6 to 15% narrower.", "monoclinic HfO₂": {"valence": -0.84, "conduction": 5.76}}}, "lowest held charges as the Fermi level rises through the gap of monoclinic HfO₂": {"HSE06": ["0", "−2"], "HISS": ["+1", "0", "−2"], "TASK": ["0", "−2"], "r²SCAN": ["0", "−2"]}, "charge_transition_levels": [{"charges": "+1/0", "eV": {"HSE06": -0.21, "HISS": 0.35, "TASK": -0.87, "r²SCAN": -0.96}, "against monoclinic HfO₂": {"under the valence edge": ["HSE06", "TASK", "r²SCAN"], "in the gap": ["HISS"]}, "in_HSE06": {"both_charges_can_be_the_lowest": true, "mass_weighted_distortion_angstrom_root_u": 11.6, "note": "The two charges differ in their bonds, so the distortion and any relaxation energy include that rebonding, which may have a barrier.", "from the edges of monoclinic HfO₂, eV": {"over_valence": -0.21, "under_conduction": 5.9}, "from the edges of amorphous SiO₂, eV": {"over_valence": 0.39, "under_conduction": 7.08}, "at the fixed atoms of charge +1": {"vertical_level_eV": 3.51, "relaxation_energy_eV": 3.73}, "eV in a cell of twice the area": -0.29}}, {"charges": "0/−1", "eV": {"HSE06": 2.96, "HISS": 3.61, "TASK": 1.82, "r²SCAN": 2.04}, "against monoclinic HfO₂": {"in the gap": ["HSE06", "HISS", "TASK", "r²SCAN"]}, "in_HSE06": {"both_charges_can_be_the_lowest": false, "mass_weighted_distortion_angstrom_root_u": 16.6, "note": "The two charges differ in their bonds, so the distortion and any relaxation energy include that rebonding, which may have a barrier.", "from the edges of monoclinic HfO₂, eV": {"over_valence": 2.96, "under_conduction": 2.72}, "from the edges of amorphous SiO₂, eV": {"over_valence": 3.57, "under_conduction": 3.91}, "eV in a cell of twice the area": 3.07}}, {"charges": "0/−2", "eV": {"HSE06": 2.42, "HISS": 3.06, "TASK": 1.64, "r²SCAN": 1.59}, "against monoclinic HfO₂": {"in the gap": ["HSE06", "HISS", "TASK", "r²SCAN"]}, "in_HSE06": {"both_charges_can_be_the_lowest": true, "mass_weighted_distortion_angstrom_root_u": 14.7, "note": "The two charges differ in their bonds, so the distortion and any relaxation energy include that rebonding, which may have a barrier.", "from the edges of monoclinic HfO₂, eV": {"over_valence": 2.42, "under_conduction": 3.26}, "from the edges of amorphous SiO₂, eV": {"over_valence": 3.02, "under_conduction": 4.45}, "eV in a cell of twice the area": 2.61}}, {"charges": "−1/−2", "eV": {"HSE06": 1.88, "HISS": 2.51, "TASK": 1.45, "r²SCAN": 1.14}, "against monoclinic HfO₂": {"in the gap": ["HSE06", "HISS", "TASK", "r²SCAN"]}, "in_HSE06": {"both_charges_can_be_the_lowest": false, "note": "The two charges differ in their bonds, so the distortion and any relaxation energy include that rebonding, which may have a barrier.", "from the edges of monoclinic HfO₂, eV": {"over_valence": 1.88, "under_conduction": 3.81}, "from the edges of amorphous SiO₂, eV": {"over_valence": 2.48, "under_conduction": 4.99}, "at the fixed atoms of charge −1": {"vertical_level_eV": 4.63, "relaxation_energy_eV": 2.75}, "at the fixed atoms of charge −2": {"vertical_level_eV": 0.46, "relaxation_energy_eV": 1.41}, "eV in a cell of twice the area": 2.14}}], "U = E(q+1) + E(q−1) − 2E(q), in eV, by q": {"0": {"HSE06": 3.18, "HISS": 3.25, "TASK": 2.7, "r²SCAN": 3.0}, "−1": {"HSE06": -1.09, "HISS": -1.1, "TASK": -0.37, "r²SCAN": -0.91}}, "charge_states": [{"charge": "+1", "formation_energy_eV": {"HSE06": 1.58, "HISS": 1.03, "r²SCAN": 2.27}, "in_HSE06": {"net_spin_moment_mu_B": 1, "atoms": [{"atom": "O268", "bonds_angstrom": {"O247": 1.326, "Si174": 1.845, "Si158": 1.846}, "bond_angles_degrees": [114.8, 116.2, 129.0], "iao_charge": -0.33}, {"atom": "O247", "bonds_angstrom": {"O268": 1.326}, "iao_charge": -0.05, "iao_charge_in_the_clean_stack": -0.94}, {"atom": "Si158", "bonds_angstrom": {"O254": 1.565, "O228": 1.582, "O220": 1.583, "O268": 1.846}, "bond_angles_degrees": [98.1, 99.4, 107.8, 114.1, 115.9, 117.7], "iao_charge": 1.86, "iao_charge_in_the_clean_stack": 1.85}, {"atom": "Si174", "bonds_angstrom": {"O263": 1.596, "O190": 1.599, "O195": 1.599, "O268": 1.845}, "bond_angles_degrees": [96.4, 100.0, 104.0, 114.6, 118.0, 118.2], "iao_charge": 1.85, "iao_charge_in_the_clean_stack": 1.83}], "new_bonds_angstrom": {"Si158–O268": 1.85, "Si174–O268": 1.85, "O247–O268": 1.33}, "broken_bonds_angstrom": {"Si158–O247": 2.71, "Si174–O247": 2.69}, "largest_move_of_a_host_atom_angstrom": {"within 5 Å": 1.36, "beyond": 0.11}, "hirshfeld_spins": {"O247": 0.75, "O268": 0.21}, "hyperfine_couplings_MHz": [{"atom": "O247", "isotope": "O-17", "isotropic": -46.6, "principal_values": [-318.9, 89.4, 89.8]}, {"atom": "O268", "isotope": "O-17", "isotropic": -24.0, "principal_values": [-104.4, 14.6, 17.7]}, {"atom": "Si158", "isotope": "Si-29", "isotropic": 5.6, "principal_values": [4.6, 6.1, 6.2]}, {"atom": "Si174", "isotope": "Si-29", "isotropic": 5.2, "principal_values": [4.2, 5.8, 5.8]}], "localised_orbitals": [{"eV": 2.07, "spin": "down", "filling": 0.0, "share_on_the_near_atoms": 0.98, "largest_shares": {"O247": 0.74, "O268": 0.21}}], "included_correction_for_periodic_images_eV": 0.18, "near_atoms_angstrom": {"O263": [0.27, 0.55, 0.17], "Si174": [-1.31, 0.33, 0.28], "Si183": [1.4, 1.36, -0.76], "O268": [-1.65, -1.03, -0.92], "O247": [-0.82, -1.08, -1.95], "O195": [-1.86, -0.43, 1.57], "O190": [-2.27, 1.47, -0.29], "O264": [2.37, 0.38, -1.58], "O225": [0.48, 2.25, -1.72], "O224": [2.41, 2.3, 0.05], "O216": [0.07, 1.98, 3.14], "Si179": [-0.37, 2.26, -3.08], "Si158": [-3.0, -2.28, -0.89], "Si177": [-2.86, -1.69, 2.04], "O136": [-0.07, 0.9, -3.89], "O220": [-3.03, -2.55, 0.67], "Si162": [-3.08, 2.01, -1.63], "O235": [-1.95, 2.31, -2.74], "O254": [-2.34, -3.4, -1.77], "O228": [-4.32, -1.6, -1.45]}}, "change of HSE06's formation energy in a cell of twice the area, eV": 0.01}, {"charge": "0", "formation_energy_eV": {"HSE06": 1.37, "HISS": 1.38, "r²SCAN": 1.32}, "in_HSE06": {"net_spin_moment_mu_B": 0, "atoms": [{"atom": "O268", "bonds_angstrom": {"O263": 1.431, "Si174": 1.651}, "bond_angles_degrees": [123.3], "iao_charge": -0.48}, {"atom": "Si174", "bonds_angstrom": {"O247": 1.614, "O190": 1.625, "O195": 1.627, "O268": 1.651}, "bond_angles_degrees": [96.7, 108.3, 108.5, 111.4, 113.0, 117.5], "iao_charge": 1.83, "iao_charge_in_the_clean_stack": 1.83}, {"atom": "O263", "bonds_angstrom": {"O268": 1.431, "Si183": 1.659}, "bond_angles_degrees": [101.8], "iao_charge": -0.48, "iao_charge_in_the_clean_stack": -0.91}], "new_bonds_angstrom": {"Si174–O268": 1.65, "O263–O268": 1.43}, "broken_bonds_angstrom": {"Si174–O263": 2.72}, "largest_move_of_a_host_atom_angstrom": {"within 5 Å": 0.93, "beyond": 0.3}, "localised_orbitals": [{"eV": 0.11, "spin": "both", "filling": 1.0, "share_on_the_near_atoms": 0.98, "largest_shares": {"O263": 0.45, "O268": 0.39}}], "included_correction_for_periodic_images_eV": 0.0, "near_atoms_angstrom": {"O268": [0.0, 0.0, 0.0], "O263": [0.92, 0.94, 0.58], "Si174": [-1.64, 0.1, 0.19], "Si183": [1.68, 1.54, -0.76], "O247": [-2.02, -0.98, -0.95], "O195": [-2.14, -0.47, 1.63], "O190": [-2.36, 1.51, -0.18], "O225": [0.54, 2.23, -1.66], "O264": [2.49, 0.46, -1.61], "O216": [0.04, 1.99, 3.14], "Si179": [-0.36, 2.21, -2.98], "O224": [2.78, 2.57, -0.22], "Si158": [-3.03, -2.25, -0.9], "O136": [-0.07, 0.84, -3.82], "O235": [-1.93, 2.26, -2.64], "Si162": [-3.11, 1.97, -1.56], "Si177": [-3.04, -1.79, 2.01]}}, "change of HSE06's formation energy in a cell of twice the area, eV": -0.06, "higher_forms_without_the_electronic_search": {"HSE06": [{"eV_higher": 0.06, "net_spin_moment_mu_B": 0, "new_bonds_angstrom": {"Si158–O268": 1.62, "Si162–O247": 1.62, "Si174–O268": 1.62, "O190–O195": 1.44}, "broken_bonds_angstrom": {"Si158–O247": 3.83, "Si162–O190": 3.92, "Si174–O195": 2.57}}], "r²SCAN": [{"eV_higher": 0.07, "net_spin_moment_mu_B": 0, "new_bonds_angstrom": {"Si174–O268": 1.62, "Si183–O268": 1.62, "O224–O263": 1.49}, "broken_bonds_angstrom": {"Si174–O263": 3.93, "Si183–O224": 2.51}}, {"eV_higher": 0.12, "net_spin_moment_mu_B": 0, "new_bonds_angstrom": {"Si174–O268": 1.62, "Si183–O268": 1.62, "O195–O263": 1.46}, "broken_bonds_angstrom": {"Si174–O195": 2.48, "Si183–O263": 4.08}}, {"eV_higher": 0.47, "net_spin_moment_mu_B": 0, "new_bonds_angstrom": {"Si158–O268": 1.66, "O247–O268": 1.46}, "broken_bonds_angstrom": {"Si158–O247": 2.59}}, {"eV_higher": 0.93, "net_spin_moment_mu_B": 0, "new_bonds_angstrom": {"Si158–O268": 1.67, "O247–O268": 1.45}, "broken_bonds_angstrom": {"Si158–O247": 2.49}}, {"eV_higher": 1.34, "net_spin_moment_mu_B": 2}]}}, {"charge": "−1", "formation_energy_eV": {"HSE06": 4.33, "HISS": 4.99, "r²SCAN": 3.36}, "in_HSE06": {"net_spin_moment_mu_B": 1, "atoms": [{"atom": "O268", "bonds_angstrom": {"Si174": 1.642}, "iao_charge": -0.52}, {"atom": "Hf4", "bonds_angstrom": {"O131": 1.937, "O203": 1.952, "O126": 2.024, "O209": 2.145, "O137": 2.364, "O120": 2.695}, "iao_charge": 1.64, "iao_charge_in_the_clean_stack": 1.6}, {"atom": "O101", "bonds_angstrom": {"Hf14": 2.075, "Hf10": 2.075, "Hf20": 2.095}, "bond_angles_degrees": [109.7, 110.6, 134.3], "iao_charge": -0.77, "iao_charge_in_the_clean_stack": -0.78}, {"atom": "Si164", "bonds_angstrom": {"O216": 1.598, "O134": 1.612, "O263": 1.636, "O226": 1.646}, "bond_angles_degrees": [100.7, 103.5, 103.8, 105.2, 118.0, 126.8], "iao_charge": 1.83, "iao_charge_in_the_clean_stack": 1.8}, {"atom": "O234", "bonds_angstrom": {"Si187": 1.746, "Hf3": 2.055, "Hf8": 2.106}, "bond_angles_degrees": [104.0, 105.6, 111.3], "iao_charge": -0.82, "iao_charge_in_the_clean_stack": -0.87}, {"atom": "Si174", "bonds_angstrom": {"O247": 1.618, "O195": 1.623, "O190": 1.627, "O268": 1.642}, "bond_angles_degrees": [97.4, 108.4, 108.7, 111.9, 113.7, 115.4], "iao_charge": 1.82, "iao_charge_in_the_clean_stack": 1.83}, {"atom": "O263", "bonds_angstrom": {"Si183": 1.636, "Si164": 1.636}, "bond_angles_degrees": [137.1], "iao_charge": -0.88, "iao_charge_in_the_clean_stack": -0.91}], "new_bonds_angstrom": {"Si164–O263": 1.64, "Si174–O268": 1.64, "Si187–O234": 1.75}, "broken_bonds_angstrom": {"Hf4–O101": 3.07, "Si164–O234": 3.2, "Si174–O263": 3.25}, "largest_move_of_a_host_atom_angstrom": {"within 5 Å": 1.65, "beyond": 0.73}, "hirshfeld_spins": {"O268": 0.8}, "hyperfine_couplings_MHz": [{"atom": "O268", "isotope": "O-17", "isotropic": -50.9, "principal_values": [-317.3, 81.5, 83.0]}, {"atom": "O263", "isotope": "O-17", "isotropic": -73.1, "principal_values": [-106.1, -56.8, -56.4]}, {"atom": "O247", "isotope": "O-17", "isotropic": -27.7, "principal_values": [-43.8, -19.7, -19.5]}, {"atom": "Si174", "isotope": "Si-29", "isotropic": 40.0, "principal_values": [36.6, 41.3, 42.1]}], "localised_orbitals": [{"eV": 3.45, "spin": "down", "filling": 0.0, "share_on_the_near_atoms": 0.98, "largest_shares": {"O268": 0.76}}], "included_correction_for_periodic_images_eV": -0.08, "near_atoms_angstrom": {"O268": [-0.18, 0.07, -0.1], "Si174": [-1.8, 0.08, 0.13], "O263": [0.82, 1.94, 0.65], "O247": [-2.19, -1.0, -1.01], "Si183": [1.63, 1.96, -0.77], "O195": [-2.25, -0.52, 1.57], "O264": [2.37, 0.69, -1.44], "O190": [-2.54, 1.49, -0.2], "O225": [0.52, 2.5, -1.79], "Si164": [0.88, 2.74, 2.07], "O216": [0.16, 1.75, 3.09], "Si179": [-0.46, 2.31, -3.04], "O136": [-0.11, 0.91, -3.8], "Si158": [-3.21, -2.25, -0.93], "O235": [-2.02, 2.29, -2.64], "Si162": [-3.23, 2.0, -1.59], "Si177": [-3.1, -1.86, 1.99], "O224": [2.86, 2.98, -0.52], "O226": [2.46, 3.2, 2.09], "O134": [0.04, 4.11, 2.21], "Si187": [-0.2, 1.71, 4.69], "O234": [1.44, 2.09, 5.16], "O209": [-0.63, -2.55, 5.15], "Hf3": [2.12, 0.34, 6.0], "O203": [0.05, -5.52, 4.11], "O137": [-2.26, -4.41, 5.34], "O131": [1.95, -4.05, 5.75], "Hf4": [0.07, -4.49, 5.76], "Hf8": [1.28, 3.62, 6.59], "O120": [-0.3, -2.69, 7.74], "O126": [0.22, 5.44, 6.96], "Hf10": [-3.43, -5.51, 6.73], "O101": [-1.97, -4.82, 8.04], "Hf20": [-1.79, -3.14, 9.27], "Hf14": [-0.82, 5.12, 8.85]}}, "change of HSE06's formation energy in a cell of twice the area, eV": 0.04, "higher_forms_without_the_electronic_search": {"HSE06": [{"eV_higher": 0.23, "net_spin_moment_mu_B": 1, "new_bonds_angstrom": {"Si164–O263": 1.67, "Si174–O268": 1.67, "Si183–O268": 1.84, "Si187–O234": 1.75}, "broken_bonds_angstrom": {"Si164–O234": 3.04, "Si174–O263": 2.97}}], "r²SCAN": [{"eV_higher": 0.11, "net_spin_moment_mu_B": 1, "new_bonds_angstrom": {"Si164–O263": 1.67, "Si174–O268": 1.67, "Si183–O268": 1.8, "Si187–O234": 1.76}, "broken_bonds_angstrom": {"Si164–O234": 3.01, "Si174–O263": 3.01}}, {"eV_higher": 0.69, "net_spin_moment_mu_B": 1, "new_bonds_angstrom": {"Si174–O268": 1.58, "Si183–O268": 1.77}, "broken_bonds_angstrom": {"Si174–O263": 3.48}}, {"eV_higher": 0.96, "net_spin_moment_mu_B": 1, "new_bonds_angstrom": {"Si174–O268": 1.84, "Si177–O268": 1.78}}]}}, {"charge": "−2", "formation_energy_eV": {"HSE06": 6.21, "HISS": 7.5, "r²SCAN": 4.5}, "in_HSE06": {"net_spin_moment_mu_B": 0, "atoms": [{"atom": "O268", "bonds_angstrom": {"Si174": 1.594, "Si183": 1.737}, "bond_angles_degrees": [137.9], "iao_charge": -0.91}, {"atom": "Si164", "bonds_angstrom": {"O263": 1.582, "O134": 1.616, "O216": 1.617, "O226": 1.649}, "bond_angles_degrees": [102.6, 105.0, 105.4, 107.5, 116.2, 120.7], "iao_charge": 1.8, "iao_charge_in_the_clean_stack": 1.8}, {"atom": "O234", "bonds_angstrom": {"Si187": 1.753, "Hf3": 2.042, "Hf8": 2.104}, "bond_angles_degrees": [104.1, 105.0, 113.8], "iao_charge": -0.81, "iao_charge_in_the_clean_stack": -0.87}, {"atom": "Si174", "bonds_angstrom": {"O268": 1.594, "O247": 1.639, "O190": 1.651, "O195": 1.658}, "bond_angles_degrees": [103.2, 104.1, 108.1, 108.5, 115.4, 116.2], "iao_charge": 1.81, "iao_charge_in_the_clean_stack": 1.83}, {"atom": "O263", "bonds_angstrom": {"Si164": 1.582, "Si183": 1.737}, "bond_angles_degrees": [136.2], "iao_charge": -0.94, "iao_charge_in_the_clean_stack": -0.91}], "new_bonds_angstrom": {"Si164–O263": 1.58, "Si174–O268": 1.59, "Si183–O268": 1.74, "Si187–O234": 1.75}, "broken_bonds_angstrom": {"Si164–O234": 3.13, "Si174–O263": 3.11}, "largest_move_of_a_host_atom_angstrom": {"within 5 Å": 2.11, "beyond": 0.6}, "localised_orbitals": [{"eV": 1.35, "spin": "both", "filling": 1.0, "share_on_the_near_atoms": 0.93, "largest_shares": {"O263": 0.4, "O268": 0.23, "O224": 0.13, "O264": 0.1}}], "included_correction_for_periodic_images_eV": 0.2, "near_atoms_angstrom": {"O268": [0.13, 0.34, -0.22], "Si174": [-1.44, 0.13, 0.01], "Si183": [1.21, 1.64, -0.6], "O195": [-1.89, -0.5, 1.47], "O247": [-1.97, -0.97, -1.09], "O263": [0.44, 2.53, 0.68], "O264": [2.2, 0.56, -1.52], "O190": [-2.38, 1.45, -0.3], "O225": [0.46, 2.45, -1.81], "O216": [0.09, 1.73, 3.11], "O224": [2.66, 2.52, -0.32], "Si164": [0.77, 2.88, 2.18], "Si177": [-2.84, -1.74, 1.92], "Si158": [-3.06, -2.14, -0.97], "Si179": [-0.45, 2.28, -3.08], "O136": [-0.07, 0.9, -3.87], "Si162": [-3.15, 1.97, -1.64], "O235": [-2.04, 2.24, -2.79], "O226": [2.39, 3.14, 2.21], "Si187": [-0.21, 1.73, 4.69], "O134": [0.1, 4.23, 2.76], "O234": [1.44, 2.11, 5.14], "Hf3": [2.17, 0.35, 5.88], "Hf8": [1.28, 3.63, 6.58]}}, "change of HSE06's formation energy in a cell of twice the area, eV": 0.31, "higher_forms_without_the_electronic_search": {"r²SCAN": [{"eV_higher": 0.66, "net_spin_moment_mu_B": 0, "new_bonds_angstrom": {"Si164–O263": 1.59, "Si174–O268": 1.74, "Si183–O268": 1.6, "Si187–O234": 1.65}, "broken_bonds_angstrom": {"Si164–O234": 3.39, "Si183–O263": 2.98, "Si187–O239": 2.57}}, {"eV_higher": 3.19, "net_spin_moment_mu_B": 0, "new_bonds_angstrom": {"Si174–O268": 1.73, "Si177–O268": 1.71}}]}}], "to_add_to_HSE06's_formation_energies_eV": {"with O from amorphous SiO₂ that is in equilibrium with the element Si": 4.29}, "charges_tried_and_not_held": {"HSE06": {"+2": "the charge or a change of bonds went elsewhere in the stack"}, "r²SCAN": {"+2": "a hole lay in the stack's own filled states, wholly or in part"}}, "agreement_of_the_functionals": {"formation_energies_of_one_sign": "4 of 4"}, "run_times": ["r²SCAN relaxation in our DFT code, 14 runs (267 to 268 atoms): 128 to 1,715 s each on 16 vCPUs (AMD EPYC, Intel Xeon, Intel Xeon 6975P-C).", "search of the defect's forms with the learned potential PET-MAD, 2 runs (268 atoms): 275 to 327 s each on 16 vCPUs (Intel Xeon).", "r²SCAN single point with a search for lower states in our DFT code (267 atoms): 174 s on 32 vCPUs (AMD EPYC).", "r²SCAN rough single points on the proposed forms in our DFT code, 4 runs (268 atoms): 183 to 607 s each on 16 vCPUs (AMD EPYC, AMD EPYC 9755, Intel Xeon).", "relaxations with a learned potential, and not DFT, 7 runs (268 atoms): 7 to 10 s each on one shared H100.", "r²SCAN single point with a search for lower states in our DFT code, 5 runs (268 atoms): 18 to 24 s each on one H100.", "r²SCAN relaxation in our DFT code, 19 runs (267 to 268 atoms): 13 to 52 s each on one H100.", "HSE06 relaxation in our DFT code (267 atoms): 445 s on 32 vCPUs (AMD EPYC).", "HSE06 single point with a search for lower states in our DFT code (267 atoms): 61 s on one H200.", "HSE06 relaxation in our DFT code, 13 runs (268 to 535 atoms): 20 to 192 s each on one H100.", "HSE06 single point with a search for lower states in our DFT code, 8 runs (268 atoms): 66 to 316 s each on one H100.", "HISS single point with a search for lower states in our DFT code, 4 runs (268 atoms): 82 to 100 s each on one H100.", "HISS single point with a search for lower states in our DFT code (267 atoms): 89 s on one H200.", "TASK single point with a search for lower states in our DFT code, 4 runs (268 atoms): 19 to 24 s each on one H100.", "TASK single point with a search for lower states in our DFT code (267 atoms): 20 s on one H200."]}